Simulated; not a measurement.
{"formula": "SrAu4In4", "space_group": "P4_2/nmc", "property": "plasma frequency and Fermi velocity", "method": {"name": "r²SCAN", "program": "The DFT code and BoltzTraP2 26.3.1", "known_error": "In our tests on 28 metals, its plasma frequencies missed the measured ones by 13% in the median and were mostly too high, most of all in the magnets Fe and FeSn, at 1.7 and 2.6 times the measured."}, "notes": ["BoltzTraP2 interpolated the bands from 2205 irreducible k-points. The sums over the Fermi surface are at 300 K, without spin–orbit coupling. The plasma frequency is Drude's, unscreened. All electrons are taken to have one mean free path λ, which isn't calculated. Correlations that make electrons heavier are left out."], "structure": {"origin_choice": 2, "cell": {"a": 6.906, "c": 9.133}, "sites": [["Sr", "2a", 0.75, 0.25, 0.75], ["Au", "8g", 0.25, 0.0462, 0.5721], ["In", "8g", 0.25, 0.0097, 0.874]], "relaxed_in": "r²SCAN", "starting_structure": "a calculated one from the Alexandria database"}, "values": {"plasma_frequency_eV": 4.83, "rms_fermi_velocity_1e5_m_per_s": 7.64, "resistivity_times_mean_free_path_1e-16_ohm_m2": 17.2, "lowest_plasma_frequency_eV": 4.09, "highest_plasma_frequency_eV": 5.15, "resistivity_times_mean_free_path_along_best_axis_1e-16_ohm_m2": 15.3, "resistivity_times_mean_free_path_along_worst_axis_1e-16_ohm_m2": 23.1}, "ground_state": {"method": "r²SCAN", "program": "dft", "energy_above_hull_meV_per_atom": 59, "magnetic_order": "none"}, "notes_on_the_results": {"notes": ["The plasma frequency is 5.15 eV in the ab plane and 4.09 along c, with a root mean square of 4.83. On their own k-mesh, these sums have 0.37 states per eV and atom at the Fermi level.", "The resistivity times λ is 15.3 × 10⁻¹⁶ Ω m² in the ab plane and 23.1 along c, with a harmonic mean of 17.2."]}, "run_times": {"this_property": ["r²SCAN single point with band energies, 14 runs (18 atoms, 96 k-points): from 21 s (bands at 30 k-points) to 1.8 min (bands at 735 k-points) on 16 vCPUs, summing to 15 min.", "BoltzTraP2, band interpolation and Boltzmann transport, 6 runs (18 atoms): from 4 s (8 bands, 30 irreducible k-points) to 32 s (10 bands, 2,205 irreducible k-points) on 4 vCPUs (AMD EPYC), summing to 68 s.", "Together these used 4.2 vCPU-hours."]}}